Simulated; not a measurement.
{"formula": "TiNbVMo", "space_group": "F-43m", "property": "optical response and colour of a metal", "method": {"name": "r²SCAN", "program": "dft", "known_error": "In our tests on 21 metals, its reflectance near 633 nm missed the measured one by 4 percentage points in the median, but by 19 to 28 in copper, TiN and AuAl₂, and in an earlier test by 38 in VN."}, "notes": ["The spectrum is that of independent particles, without local fields or spin–orbit coupling. The free electrons' damping isn't calculated, but taken as 0.1 eV. The transitions between bands are smeared by 0.1 eV, and their lifetimes, which would smooth peaks and dips, are left out.", "A reflectance is a flat surface's at normal incidence, and the colour is that of its mirror reflection in daylight. They and ε are means over polarisations. The film is free-standing and has that mean ε, and the sunlight is AM1.5G. The sphere is far smaller than the wavelength, and a value for a range is a mean over photon energy. The dip is the lowest clear local minimum from 390 to 750 nm, and its place is only rough.", "These are the figures of the magnetic order that is given, and can change much with that order. The plasma energy and colour can be far off if the moments are false. Its magnetic order, with its orbitals, has less symmetry than the structure, and so adds to any difference between polarisations. Domains, or warmth, would average that part out.", "The lowest plasmon is taken as the first energy at which ε₁ rises through zero with an ε₂ under 2, or under 5 if that zero is sharp. The strongest peak of energy loss can lie far higher. Over 8 eV ε₁ often grazes zero, so the plasmon can be many eV wide, and another zero could have counted. Its energy hasn't been tested against measurement.", "The remaining notes are on the crystal's structure and ground state.", "A non-collinear magnetic order, of which none was calculated, may be lower.", "r²SCAN can give a metal moments that are too large, or that the real one lacks, and can choose the wrong order."], "caution": "The crystal's structure or ground state is in some doubt; see the notes after the results.", "values": {"unscreened_plasma_energy_of_free_electrons_eV": 4.37, "lowest_plasmon_eV": 10.3, "interband_onset_eV": null, "reflectance_percent": {"450 nm": 54, "550 nm": 54, "633 nm": 52, "650 nm": 53}, "permittivity_at_633_nm": {"ε1": 1.9, "ε2": 20}, "dip_in_reflectance": {"wavelength_nm": 620, "reflectance_percent": 52}, "interband_ε2": {"0.5 eV": 85, "0.75 eV": 54, "1 eV": 51, "1.25 eV": 46, "1.5 eV": 29, "2 eV": 21, "3 eV": 20, "5 eV": 13}, "colour_CIELAB": {"L*": 78, "a*": -1, "b*": 0, "C*": 1}, "sunlight_absorbed_by_an_opaque_piece_percent": 37, "daylight_through_a_10_nm_film_percent": 20, "width_of_hyperbolic_range_eV": null, "absorption_of_a_small_sphere_in_water_um2_per_um3": {"400 to 700 nm": 11, "700 to 1350 nm": 4.2}, "mean_interband_ε2_from_800_to_2500_nm": 50}, "structure": {"cell": {"a": 6.379}, "sites": [["Ti", "4a", 0, 0, 0], ["Nb", "4b", 0.5, 0.5, 0.5], ["V", "4c", 0.25, 0.25, 0.25], ["Mo", "4d", 0.75, 0.75, 0.75]], "relaxed_in": "r²SCAN", "starting_structure": "a calculated one from the Alexandria database"}, "ground_state": {"method": "r²SCAN", "program": "dft", "energy_above_hull_meV_per_atom": 27, "magnetic_order": "antiferromagnetic"}, "notes_on_the_results": {"notes": ["The mean ε₁ first rises through zero at 1.89 eV, but with an ε₂ of 20 that is too damped to count as a plasmon. The lowest zero that is sharp, or has little loss, is the plasmon at 10.30 eV.", "Up to 8 eV, the mean ε₂ of the transitions between bands has a local peak of 4.0 at 7.6 eV. It is already over 1 at 0.3 eV, the lowest energy that is looked at, so no onset is given. A clear window, in which it stays under 1 just above the plasmon, is looked for only where the plasmon lies under 5 eV.", "At 633 nm, depending on the polarisation, the reflectance runs from 52 to 54%, a contrast of 2 points.", "The absorption of a small sphere of it in water has no strong, clear peak between 0.5 and 5 eV, but rises to 31 μm² per μm³ by 5 eV. The sphere's plasmon needs ε₁ near −3.5 and a small ε₂.", "From 2.12 eV to 2.34 eV, ε₁ is negative for one polarisation and positive for another, and that is the widest of several such stretches. But to count as hyperbolic it has to be larger in size than ε₂ in both, and no such range is 0.05 eV wide. Within that stretch it comes nearest at 2.24 eV, where ε is −0.92 + 22i at 55° from c and 4.9 + 23i at 39° from a.", "The order of its spins splits polarisations that the structure makes alike, so its contrast between polarisations and any hyperbolic range may owe something to that order, and aren't given as values.", "The remaining notes are on the crystal's structure and ground state.", "In its magnetic order, a distortion strains the crystal by up to 1.1% and shifts atoms by up to 0.01 Å, which is averaged out in the structure that is given."]}, "run_times": {"this_property": ["r²SCAN single point with independent-particle optics (8 atoms, 864 k-points, 133 bands, k·p interpolation between the k-points, spin-polarised): 1.7 min on 16 vCPUs (Intel Xeon)."]}}